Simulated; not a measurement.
{"formula": "Ba2LuNbO6", "space_group": "Fm-3m", "property": "dielectric response", "method": {"name": "r²SCAN perturbation theory, at 0 K", "program": "dft", "known_error": "In our tests against measurements, in r²SCAN, electronic permittivities under 5, in transition metals' compounds, were typically 10% off (4 crystals), and static ones over 40 were from 6 to 130% too high, the largest worst (8, mostly measured at room temperature)."}, "notes": ["The indices and the reflectance, at normal incidence, hold well below the gap and above the vibrations, and the polarisability is by Clausius and Mossotti's relation.", "Tensors have x along a and y in the plane of a and b, and a Born tensor is that of the atom at its site's listed position, with a row for each direction of the field.", "The listed frequencies are harmonic, at Γ and transverse, with each degenerate set given once, and a negative one is imaginary. Stability away from Γ wasn't calculated.", "The remaining notes are on the crystal's structure and ground state.", "In a wide-gap oxide of Ti, V, Nb, Ta, Mo or W, the gap in r²SCAN is typically 0 to 15% below the measured edge of absorption, by our tests."], "caution": "Some of these results are doubtful; see the notes after them.", "structure": {"cell": {"a": 8.386}, "sites": [["Ba", "8c", 0.25, 0.25, 0.25], ["Lu", "4a", 0, 0, 0], ["Nb", "4b", 0.5, 0.5, 0.5], ["O", "24e", 0.2619, 0, 0]], "relaxed_in": "r²SCAN", "starting_structure": "a calculated one from the Materials Project"}, "values": {"static_permittivity": 45.7, "electronic_permittivity": 4.54, "ionic_permittivity": 41.2, "refractive_index": 2.13, "principal_refractive_indices": [2.131, 2.131, 2.131], "birefringence": 0.0, "reflectance_below_the_gap": 0.13, "electronic_polarisability_Å3_per_formula_unit": 19.1, "static_permittivity_tensor": [[45.7, 0, 0], [0, 45.7, 0], [0, 0, 45.7]], "electronic_permittivity_tensor": [[4.54, 0, 0], [0, 4.54, 0], [0, 0, 4.54]], "born_charges_e": [{"site": "Ba", "mean": 2.74}, {"site": "Lu", "mean": 4.74}, {"site": "Nb", "mean": 6.86}, {"site": "O", "mean": -2.85, "tensor": [[-4.63, 0, 0], [0, -1.95, 0], [0, 0, -1.95]]}], "infrared_active_frequencies_cm-1": [102, 166, 293, 521], "permittivity_that_each_adds": [19.2, 16.8, 3.16, 1.94], "other_optical_frequencies_cm-1": [-28, 101, 198, 383, 552, 805], "highest_polar_longitudinal_frequency_cm-1": 698}, "ground_state": {"method": "r²SCAN", "program": "dft", "energy_above_hull_meV_per_atom": 0, "magnetic_order": "none"}, "notes_on_the_results": {"notes": ["Of the 41.2 that the ions add to the mean permittivity, 19.2 comes from the vibration at 102 cm⁻¹ (kinetic energy 54% Ba, 28% O and 11% Lu) and 16.8 from that at 166 cm⁻¹ (52% Lu and 45% O).", "The lowest optical vibration's kinetic energy is 100% O, and the highest one's 100% O.", "The lowest frequency is too near zero to tell whether the crystal would distort, since for such a vibration a real one under 32 cm⁻¹ can't be told from an imaginary one.", "The structure's symmetry forbids piezoelectricity."]}, "run_times": {"this_property": ["r²SCAN DFPT Γ-point phonons, permittivity and Born charges with their ground state (10 atoms, 4×4×4 k-mesh, further k-points of its own for the field's response): 60 s on 4 vCPUs (AMD EPYC)."]}}